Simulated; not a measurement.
{"formula": "YFe4Zn8", "space_group": "I4/mmm", "property": "altermagnetism and spin splitting", "method": {"name": "r²SCAN", "program": "The DFT code and BoltzTraP2 26.3.1", "known_error": "Its classing of a given order agreed with a second analysis for all 137 antiferromagnets in our tests, and r²SCAN overstated the largest splitting by 40% in the one metal that we set against photoemission (Yang et al., arXiv:2405.12575)."}, "notes": ["The remaining notes are on the crystal's structure and ground state.", "r²SCAN puts the magnetic metals Cr, Fe and Co too low in energy beside many of their compounds, so one that has been made can seem unstable, most of all where that element is among its competing phases.", "r²SCAN can give a metal moments that are too large, or that the real one lacks, and can choose the wrong order."], "values": {"is_altermagnet": true, "largest_spin_moment_within_a_sphere_μB": 2.68, "wave_type": "d", "mean_splitting_in_the_top_1_eV_of_filled_states_eV": 0.107, "mean_splitting_in_the_bottom_1_eV_of_empty_states_eV": 0.099, "largest_splitting_in_those_filled_states_eV": 0.621, "largest_spin_polarisation_of_a_current_percent": 16, "is_clearly_below_other_sorts_of_order": true, "best_other_order_less_best_altermagnet_meV_per_magnetic_atom": 7.9}, "structure": {"cell": {"a": 8.721, "c": 5}, "sites": [["Y", "2a", 0, 0, 0], ["Fe", "8f", 0.25, 0.25, 0.25], ["Zn", "8i", 0.3431, 0, 0], ["Zn", "8j", 0.2717, 0.5, 0]], "relaxed_in": "r²SCAN", "starting_structure": "a calculated one from the Alexandria database"}, "ground_state": {"method": "r²SCAN", "program": "dft", "energy_above_hull_meV_per_atom": 112, "magnetic_order": "antiferromagnetic"}, "notes_on_the_results": {"notes": ["In the calculated order, spins are parallel out to 2.50 Å, and opposed in all of the Fe–Fe pairs at 4.36 Å and in none at 5.00 Å. The real crystal's pattern can be another.", "It is an altermagnet, of d-wave type. No translation or inversion takes one spin's atoms to the other's, but a fourfold rotation does. So the two spins' bands are split, with a sign that changes across two surfaces through Γ. Of the orders that were searched, the best that isn't an altermagnet lies 7.9 meV per Fe higher. That compares the best order of each sort on the structure and k-points of the search's rougher runs, and so leaves out what each gains by relaxing. An order that alternates from cell to cell is no altermagnet. For each of the 3 distinct ways to double the cell, the one that is most like this order was also run, with no atom moved from this order's own relaxed structure. The lowest of those, which alternates across the (100) planes, lies 10 meV per Fe higher. The energy that is given for the best other order counts the lowest of the doubled cells too.", "The splittings leave out spin–orbit coupling, and are between each band and the same band of the other spin at its k-point. A mean splitting is over a mesh of 1,009 k-points that is skewed to keep off the planes where symmetry allows no splitting. The largest splitting found in the top 1 eV of the filled states is 0.62 eV, between −0.21 and +0.41 eV from the Fermi level, at a point near k = (0.35, 0.35, 0.25). Bands are paired in order of energy, which understates a splitting where they cross. By BoltzTraP2, at 300 K and with one relaxation time for both spins, a current is polarised by up to 16%, one way along [1 1 0] and the other way along [1 −1 0]. Here k is in the reciprocal axes of the conventional cell."]}, "run_times": {"this_property": ["r²SCAN single point with band energies (13 atoms, 500 k-points, bands at 504 k-points, spin-polarised): 61 s on 16 vCPUs (Intel Xeon).", "BoltzTraP2, band interpolation and Boltzmann transport for one spin (13 atoms, 7 bands, 200 irreducible k-points): 3 s on 16 vCPUs (AMD EPYC).", "r²SCAN single point, 4 runs (spin-polarised): from 15 s (13 atoms, 256 k-points) to 2.3 min (26 atoms, 128 k-points) on 16 vCPUs (Intel Xeon), summing to 4.5 min.", "Together these used 89 vCPU-minutes."]}}